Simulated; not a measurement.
{"formula": "C8H8N2O4S2", "space_group": "P-1", "property": "electric field gradients and quadrupole couplings", "method": {"name": "r²SCAN+rVV10", "program": "dft", "known_error": "In our tests on 74 crystals, 83 quadrupole couplings of various elements lay typically 10% from the measured ones, and within 25% four times in five, though small ones can be far off."}, "notes": ["The gradients are for atoms at rest. Vzz is the tensor's principal value of largest size. A coupling is the size of eQVzz/h, for the isotope's tabulated quadrupole moment Q (Stone, IAEA, INDC(NDS)-0833, 2021). A site's number counts its element's sites in the structure's order.", "Our tests had no ²H, and no ¹⁴N in a molecule. Where water or a CH₃, NH₃ or NH₄ group turns, a measured coupling is an average, and can be far smaller.", "The remaining notes are on the crystal's structure and ground state.", "In a crystal of molecules, the gap in r²SCAN+rVV10 was typically 35 to 45% narrower than by G₀W₀ in our tests."], "caution": "The crystal's structure or ground state is in some doubt; see the notes after the results.", "values": {"sites": {"C1": {"Vzz_1e21_V_per_m2": -4.29, "asymmetry": 0.05}, "C2": {"Vzz_1e21_V_per_m2": 3.7, "asymmetry": 0.14}, "C3": {"Vzz_1e21_V_per_m2": 3.36, "asymmetry": 0.11}, "C4": {"Vzz_1e21_V_per_m2": 2.93, "asymmetry": 0.32}, "C5": {"Vzz_1e21_V_per_m2": 2.12, "asymmetry": 0.13}, "C6": {"Vzz_1e21_V_per_m2": 3.2, "asymmetry": 0.35}, "C7": {"Vzz_1e21_V_per_m2": -2.0, "asymmetry": 0.25}, "C8": {"Vzz_1e21_V_per_m2": -1.94, "asymmetry": 0.27}, "H1": {"Vzz_1e21_V_per_m2": 2.88, "asymmetry": 0.05, "isotope": "2H", "quadrupole_coupling_size_MHz": 0.199, "highest_NQR_line_MHz": 0.152}, "H2": {"Vzz_1e21_V_per_m2": 2.82, "asymmetry": 0.05, "isotope": "2H", "quadrupole_coupling_size_MHz": 0.195, "highest_NQR_line_MHz": 0.148}, "H3": {"Vzz_1e21_V_per_m2": 2.79, "asymmetry": 0.07, "isotope": "2H", "quadrupole_coupling_size_MHz": 0.193, "highest_NQR_line_MHz": 0.148}, "H4": {"Vzz_1e21_V_per_m2": 2.78, "asymmetry": 0.05, "isotope": "2H", "quadrupole_coupling_size_MHz": 0.192, "highest_NQR_line_MHz": 0.146}, "H5": {"Vzz_1e21_V_per_m2": 2.71, "asymmetry": 0.03, "isotope": "2H", "quadrupole_coupling_size_MHz": 0.187, "highest_NQR_line_MHz": 0.142}, "H6": {"Vzz_1e21_V_per_m2": 2.85, "asymmetry": 0.07, "isotope": "2H", "quadrupole_coupling_size_MHz": 0.197, "highest_NQR_line_MHz": 0.151}, "H7": {"Vzz_1e21_V_per_m2": 2.76, "asymmetry": 0.04, "isotope": "2H", "quadrupole_coupling_size_MHz": 0.191, "highest_NQR_line_MHz": 0.145}, "H8": {"Vzz_1e21_V_per_m2": 2.47, "asymmetry": 0.19, "isotope": "2H", "quadrupole_coupling_size_MHz": 0.171, "highest_NQR_line_MHz": 0.136}, "O1": {"Vzz_1e21_V_per_m2": 11.5, "asymmetry": 0.11, "isotope": "17O", "quadrupole_coupling_size_MHz": 7.09, "highest_NQR_line_MHz": 2.12}, "O2": {"Vzz_1e21_V_per_m2": 11.4, "asymmetry": 0.06, "isotope": "17O", "quadrupole_coupling_size_MHz": 7.05, "highest_NQR_line_MHz": 2.11}, "O3": {"Vzz_1e21_V_per_m2": 11.8, "asymmetry": 0.16, "isotope": "17O", "quadrupole_coupling_size_MHz": 7.32, "highest_NQR_line_MHz": 2.18}, "O4": {"Vzz_1e21_V_per_m2": 12.0, "asymmetry": 0.13, "isotope": "17O", "quadrupole_coupling_size_MHz": 7.41, "highest_NQR_line_MHz": 2.21}, "N1": {"Vzz_1e21_V_per_m2": -6.58, "asymmetry": 0.07, "Vzz_axis": "towards a neighbouring C", "isotope": "14N", "quadrupole_coupling_size_MHz": 3.25, "highest_NQR_line_MHz": 2.49}, "N2": {"Vzz_1e21_V_per_m2": -9.77, "asymmetry": 0.38, "Vzz_axis": "at 69° to the line to its nearest atom, an H", "isotope": "14N", "quadrupole_coupling_size_MHz": 4.83, "highest_NQR_line_MHz": 4.07}, "S1": {"Vzz_1e21_V_per_m2": 5.71, "asymmetry": 0.14, "isotope": "33S", "quadrupole_coupling_size_MHz": 9.58, "highest_NQR_line_MHz": 4.81}, "S2": {"Vzz_1e21_V_per_m2": 5.68, "asymmetry": 0.09, "isotope": "33S", "quadrupole_coupling_size_MHz": 9.53, "highest_NQR_line_MHz": 4.77}}}, "structure": {"cell": {"a": 7.303, "b": 7.762, "c": 9.943, "alpha": 85.15, "beta": 87.43, "gamma": 64.44}, "sites": [["C", "2i", 0.0667, 0.1431, 0.0721], ["C", "2i", 0.0945, 0.7187, 0.5325], ["C", "2i", 0.1705, 0.5486, 0.6146], ["C", "2i", 0.1484, 0.7214, 0.3966], ["C", "2i", 0.2315, 0.1221, 0.9802], ["C", "2i", 0.2991, 0.3757, 0.5626], ["C", "2i", 0.2778, 0.5489, 0.3459], ["C", "2i", 0.3498, 0.3783, 0.4266], ["H", "2i", -0.0085, 0.8499, 0.5753], ["H", "2i", 0.1274, 0.5509, 0.7204], ["H", "2i", 0.0911, 0.8533, 0.3324], ["H", "2i", 0.1784, 0.1404, 0.8768], ["H", "2i", 0.2844, 0.2307, 0.9956], ["H", "2i", 0.3574, 0.2431, 0.6255], ["H", "2i", 0.353, -0.0214, -0.0017], ["H", "2i", 0.3295, 0.735, 0.8208], ["O", "2i", 0.1752, 0.5299, 0.1041], ["O", "2i", 0.346, 0.0943, 0.3055], ["O", "2i", 0.3215, 0.9501, 0.6124], ["O", "2i", 0.45, 0.6332, 0.1231], ["N", "2i", 0.065, 0.8424, 0.8545], ["N", "2i", 0.5183, 0.2915, 0.1938], ["S", "2i", 0.3474, 0.5196, 0.1743], ["S", "2i", 0.4824, 0.175, 0.3342]], "relaxed_in": "r²SCAN+rVV10", "starting_structure": "a measured one from the Crystallography Open Database"}, "ground_state": {"method": "r²SCAN+rVV10", "program": "dft", "energy_above_hull_meV_per_atom": 323, "magnetic_order": "none"}, "notes_on_the_results": {"notes": ["By Löwdin's projections, N1's p orbital along the axis of Vzz holds 1.46 electrons, and the two across it 1.16 each on average; N2's p orbital along the axis of Vzz holds 1.76 electrons, and the two across it 1.28 each on average. These counts move charge from anions to cations, so they compare only between sites with like neighbours, and to about 0.03 electron. In our tests such counts followed large changes of a gradient, but not always those of about 10%.", "The remaining notes are on the crystal's structure and ground state.", "The crystal's relaxation moved far from the starting structure.", "Its volume ends 9% smaller and its cell's c ends 8% shorter than in the measured structure from which it began. The calculation leaves out thermal and zero-point expansion."]}, "run_times": {"this_property": ["r²SCAN+rVV10 single point with electric field gradients (48 atoms, 80 k-points): 38 s on 16 vCPUs (Intel Xeon).", "r²SCAN+rVV10 single point (48 atoms, 80 k-points): 38 s on 16 vCPUs (Intel Xeon).", "Together these used 20 vCPU-minutes."]}}